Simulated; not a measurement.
{"step": "Ti(C6H6)2* → Ti(C6H6)* + C6H6*", "abbreviations": {"C6H6": "benzene, C6H6"}, "face": "Al₃Ti(110)", "about": "Part of a network of reactions for the thermal atomic layer deposition of Al3Ti on itself. The slab was cut from the crystal at rev-vdW-DF2's lattice (a = 3.833, c = 8.610 Å), and is 8.1 Å thick, with its lowest 57% of atoms held and Al outermost. In rev-vdW-DF2 it had the lowest surface energy of 23 endings of 9 low-index faces that aren't polar, each in its smallest cell, at chemical potentials midway between those of the film's equilibria with its two neighbouring solids. In rev-vdW-DF2's tests of this slab with Cl, CO and an adatom, a finer k-mesh than the energies' moved an energy of adsorption by up to 0.03 eV (1.9%), a wider cell (where the site was the same) by 0.007 eV (0.5%), and more held layers by 0.07 eV (4.5%), where the percentages are of those energies' mean size.", "method": "Plane-wave PAW DFT in our DFT code. rev-vdW-DF2 made the structures and vibrations, from starts that learned potentials proposed, and r²SCAN+rVV10, optB88-vdW and RPBE are single points on those structures. optB88-vdW is close kin to rev-vdW-DF2, so their agreement shows little, and RPBE has no dispersion, so it binds large fragments too weakly. A star marks what is adsorbed. Each fragment is alone in its cell on a clean face, where a film that grows is crowded and rough. Energies are electronic, with no zero-point energy unless they say so. The slab is Al88Ti24, with its lowest 64 atoms held, in a cell of 1.87 nm² by 27.5 Å, with a dipole correction. Its k-mesh is 2×2 shifted for structures and 2×2 shifted for energies, which are extrapolated from a Gaussian smearing of 0.2 eV. Each energy had a search for lower electronic states. rev-vdW-DF2's also tested for a magnet, and the other methods have spin only where it found one. Wavenumbers are with the slab held still, so by the reduced mass the stretch of a bond to one of its atoms is too low, by up to about half where that atom is much the lighter. Reactants and products are each at their lowest found, and apart, from runs that aren't among those timed here. For a metal complex that any cycle doses, a whole silane, H2, O2, O3 and N2O, that is only among the forms in which it lands from the gas. Free molecules and solids were relaxed in rev-vdW-DF2 too, in cells and meshes of their own, and each method has one cutoff for them and the slab. Atoms count as bonded within 1.22 times the sum of their covalent radii plus 0.1 Å, and hollows of different stacking aren't told apart.", "search": "The learned potential PET-MAD began 32 scans, and refined the lowest, which it also tried at 24 other places. Another learned potential climbed from 32 copies of the lowest tops. DFT tried 2 of the lowest paths, and a lower one may exist. Moves between sites and conformers are taken to be faster than the step. One calculator jumped between all these structures, which is the likely cause of any warning on its trajectory's energy.", "known_errors": ["Against 15 barriers of small molecules on Ru, Rh, Ir and NiAl, derived from measurements (three are those of functionals that match molecular beams, one of them RPBE), the mean absolute error was 0.41 eV (46% of the mean size) in rev-vdW-DF2, 0.50 (55%) in r²SCAN+rVV10, 0.35 (39%) in optB88-vdW and 0.16 (18%) in RPBE. On average rev-vdW-DF2 put the 7 from the gas 0.56 eV (77%) too low, the 5 splittings on the surface 0.29 eV (31%) too low and the 3 recombinations 0.28 eV (22%) too high. In rev-vdW-DF2, 29 differences between them of over 0.2 eV (0.87 on average) were 58% off, and 86% had the right sign. So rev-vdW-DF2 missed our pass mark (0.2 eV and 25%, with differences under 50% off and 85% right in sign). RPBE met it. Trends between faces are barely tested. No measured case had a halogen, a precursor or a large ligand, or was on Mo or a silicide.", "In all 26 whole reactions that were checked against tabulated enthalpies (of metal halides, carbonyls and RuO₄), all four methods put the way from the gaseous precursor to the film too far uphill, by a mean 1.6 to 1.9 eV a molecule (47% to 57% of the mean size). Their spread doesn't show this error, and how it's shared among the steps is unknown.", "A random 162 steps were searched again on PET-MAD alone, about three times as hard and from another seed. In rev-vdW-DF2 its top was over 0.1 eV lower (about 14% of a typical barrier) in 24, and that much higher in 11. Only 10 of the lower ones were converged saddles that lead to the products, and those were at most 0.5 eV lower.", "As a test of the program alone, VASP made r²SCAN+rVV10 single points on the same structures for 1099 steps of smaller fragments without spin. Its barriers differed from our DFT code's by a mean 0.004 eV (0.6% of their mean size), and by at most 0.03."], "outcome": "The top is a saddle that was converged on DFT's forces, with a negative curvature along its mode. DFT relaxations from its two sides gave the structures before and after it. Those could stop at 0.05 eV/Å, so either may be a shelf and no true minimum. It's the highest point of a path of several stages, not all of which DFT followed.", "top_above_the_reactants_eV": {"rev-vdW-DF2": 0.93, "r²SCAN+rVV10": 0.62, "optB88-vdW": 0.83, "RPBE": 0.72, "range": "0.31 eV, 40% of their mean size (0.31 eV without RPBE)"}, "top_above_the_free_molecule_eV": {"rev-vdW-DF2": 0.14, "r²SCAN+rVV10": -0.17, "optB88-vdW": -0.05, "RPBE": 0.93, "range": "1.10 eV, 341% of their mean size (0.31 eV without RPBE)", "signs": "differ"}, "reaction_energy_eV": {"rev-vdW-DF2": -1.18, "r²SCAN+rVV10": -1.31, "optB88-vdW": -1.18, "RPBE": -1.24, "range": "0.13 eV, 11% of their mean size (0.13 eV without RPBE)", "signs": "agree"}, "rates": {"about": "By transition-state theory, at kT/h over the highest in free energy of the top and the two sides, with no tunnelling, diffusion or count of equivalent paths. Where two fragments meet, a constant is per site, and is to be multiplied by both coverages. The adsorbate's atoms vibrate harmonically on a rigid slab, with imaginary modes and those under 50 cm⁻¹ raised to that, which understates the entropy of what is loosely bound.", "°C": [200, 300, 400], "forward": {"rev-vdW-DF2_zero_point_change_to_the_top_eV": 0.0, "rev-vdW-DF2_prefactor_over_the_top_at_300_°C_per_s": "1.3e+13", "log10_rate_constant_per_s": {"rev-vdW-DF2": [3.1, 4.9, 6.2], "r²SCAN+rVV10": [6.4, 7.6, 8.5], "optB88-vdW": [4.2, 5.8, 6.9], "RPBE": [5.4, 6.8, 7.8], "range": [3.3, 2.7, 2.3], "range_without_RPBE": [3.3, 2.7, 2.3]}}, "backward": {"rev-vdW-DF2_zero_point_change_to_the_top_eV": -0.03, "rev-vdW-DF2_prefactor_over_the_top_at_300_°C_per_s": "1.2e+12", "log10_rate_constant_per_s": {"rev-vdW-DF2": [-10.1, -6.2, -3.5], "r²SCAN+rVV10": [-8.2, -4.7, -2.2], "optB88-vdW": [-9.1, -5.4, -2.8], "RPBE": [-8.5, -4.9, -2.4], "range": [1.9, 1.5, 1.3], "range_without_RPBE": [1.9, 1.5, 1.3]}}, "from_the_gas": {"about": "Of an ideal gas that is trapped at every collision, and then either leaves or takes this step, on 15 sites a nm².", "collisions_per_site_and_s_at_10_Pa": [5700.0, 5100.0, 4700.0], "log10_chance_per_collision": {"rev-vdW-DF2": [-6.2, -5.6, -5.2], "r²SCAN+rVV10": [-2.9, -2.9, -2.9], "optB88-vdW": [-4.1, -3.9, -3.8], "RPBE": [-14.6, -12.6, -11.1], "range": [11.7, 9.7, 8.2], "range_without_RPBE": [3.3, 2.7, 2.3]}}}, "in_rev-vdW-DF2": {"apart": {"Ti(C6H6)2*": "no bond to the slab", "Ti(C6H6)*": "Ti to 5 Al", "C6H6*": "no bond to the slab"}, "along_the_path": {"before": {"eV_against_the_top_on_the_structures_mesh": -0.29, "parting_Ti1–C8_Å": 2.46, "bonded": "Ti to 2 Al"}, "top": {"eV_against_the_top_on_the_structures_mesh": 0.0, "parting_Ti1–C8_Å": 2.88, "bonded": "Ti to 2 Al"}, "after": {"eV_against_the_top_on_the_structures_mesh": -1.86, "parting_Ti1–C8_Å": 5.5, "bonded": "Ti to 4 Al and 1 Ti"}}, "at_the_top": {"bonds_to_the_slab_Å": {"Ti1–Al(s)": [2.77, 2.82]}, "own_bonds_Å": {"C2–C4": 1.41, "C4–C6": 1.39, "C6–C8": 1.4, "C8–C10": 1.4, "C2–C12": 1.39, "C10–C12": 1.4, "Ti1–C14": 2.37, "Ti1–C16": 2.4, "C14–C16": 1.41, "Ti1–C18": 2.34, "C16–C18": 1.41, "Ti1–C20": 2.32, "C18–C20": 1.42, "Ti1–C22": 2.35, "C20–C22": 1.42, "Ti1–C24": 2.35, "C14–C24": 1.42, "C22–C24": 1.41}, "bader_charge_e": 0.47, "bader_charges_e": {"Ti1": 1.1, "C2": -0.02, "C4": -0.02, "C6": -0.01, "C8": -0.1, "C10": -0.09, "C12": -0.01, "C14": -0.14, "C16": -0.12, "C18": -0.14, "C20": -0.14, "C22": -0.12, "C24": -0.13}, "work_function_eV": {"clean": 4.31, "with_it": 3.52}, "moment_of_the_cell_μB": 1.97, "largest_move_of_a_slab_atom_Å": 0.12, "wavenumbers_cm-1": "51i 36 48 54 58 65 74 100 105 118 129 155 279 300 312 328 380 388 403 585 588 598 600 603 658 693 718 799 804 819 834 846 870 918 926 956 960 979 980 991 997 997 1000 1022 1035 1103 1112 1128 1130 1157 1160 1310 1331 1341 1360 1418 1422 1435 1442 1457 1459 1565 1576 2995 3029 3051 3065 3071 3078 3088 3093 3098 3098 3109 3124", "structure_Å": "Ti1 0.00 0.00 2.29; C2 -2.10 -3.02 5.12; H3 -2.93 -3.17 5.81; C4 -0.78 -3.12 5.58; H5 -0.59 -3.36 6.63; C6 0.28 -2.95 4.71; H7 1.31 -3.04 5.06; C8 0.03 -2.68 3.35; H9 0.86 -2.65 2.63; C10 -1.28 -2.58 2.89; H11 -1.48 -2.46 1.82; C12 -2.35 -2.75 3.78; H13 -3.38 -2.68 3.41; C14 -1.12 2.03 2.79; H15 -1.74 2.65 2.15; C16 0.26 2.30 2.92; H17 0.70 3.15 2.39; C18 1.10 1.49 3.72; H19 2.17 1.68 3.76; C20 0.52 0.46 4.51; H21 1.14 -0.16 5.15; C22 -0.88 0.24 4.45; H23 -1.32 -0.56 5.04; C24 -1.70 0.99 3.57; H25 -2.76 0.78 3.49; Al(s) -1.70 0.17 0.11; Al(s) 0.49 -1.54 -0.02"}}, "notes": ["Ti(C6H6)2* is taken as it lands from the gas, with no full bond from its Ti to the slab. A form with one may be much lower, and may be the one in which it lands on another face.", "Whatever has over nine atoms other than H is in a wider cell than the rest. Each energy is taken against its own cell's clean slab.", "In RPBE the reactant lies above the free molecule at this structure, so that method's rates here mean little."], "run_times": ["a search for a fragment's poses with the learned potential PET-MAD (137 atoms): 1,326 s on 16 vCPUs (AMD EPYC).", "a search for a step's saddles with the learned potential PET-MAD (137 atoms): 2,867 s on 16 vCPUs (AMD EPYC).", "rev-vdW-DF2 search for a saddle and its ends in our DFT code, with the learned potential PET-MAD choosing the steps, 2 runs (137 atoms): 2,453 to 13,147 s each on 16 vCPUs (AMD EPYC).", "rev-vdW-DF2 relaxation of a slab in our DFT code (112 atoms): 39 s on 16 vCPUs (AMD EPYC).", "rev-vdW-DF2 single point on a slab in our DFT code, with a search for lower electronic states, 3 runs (112 to 137 atoms): 21 to 297 s each on 16 vCPUs (AMD EPYC).", "r²SCAN+rVV10 single point on a slab in our DFT code, with a search for lower electronic states, 2 runs (112 to 137 atoms): 121 to 474 s each on 16 vCPUs (AMD EPYC).", "optB88-vdW single point on a slab in our DFT code, with a search for lower electronic states, 2 runs (112 to 137 atoms): 41 to 182 s each on 16 vCPUs (AMD EPYC).", "RPBE single point on a slab in our DFT code, with a search for lower electronic states, 2 runs (112 to 137 atoms): 27 to 270 s each on 16 vCPUs (AMD EPYC, Intel Xeon).", "searches for saddles and their ends with a learned potential, and not DFT (137 atoms): 34 s on one shared H100.", "rev-vdW-DF2 force constants of an adsorbate by finite differences in our DFT code, 5 runs (137 atoms): 994 to 1,819 s each on 16 vCPUs (AMD EPYC, Intel Xeon)."]}